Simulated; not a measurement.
{"formula": "Zn2ZrF8", "space_group": "C2/m", "property": "phonon spectrum", "method": {"name": "harmonic phonons by finite displacements in r²SCAN", "program": "The DFT code for the forces and phonopy 4.13 for the interpolation, with our own scripts for the force constants and sums", "known_error": "In our tests of r²SCAN on insulators without moments, the highest optical frequency at Γ, without any longitudinal shift, was typically 1.3% from the measured one (91 crystals) and the entropy at 298 K 1.2% (62), with nine in ten within about 6 and 4%, but one soft polar mode was 30% too low."}, "notes": ["The force constants are from frozen waves at 9 distinct wavevectors, on a superlattice that is at least 13 Å across.", "The LO–TO splitting is from Born charges and ε∞ found by perturbation theory with r²SCAN.", "The optical frequencies at Γ are without the shift of the longitudinal modes.", "The sums over the modes are given whether or not the crystal survives to each temperature, and leave out anharmonicity and thermal expansion.", "An instability between the calculated wavevectors could be missed, as could a weak one to a uniform strain.", "The Debye temperature is that of a Debye spectrum with the same mean frequency, and can lie far from the usual one, which rests on the sound waves.", "Wavevectors q are in the reciprocal axes of the conventional cell.", "The remaining notes are on the crystal's structure and ground state.", "The gap of a halide in r²SCAN is typically 25 to 35% too narrow, by our tests."], "caution": "Some of these results are doubtful; see the notes after them.", "structure": {"cell": {"a": 9.373, "b": 6.984, "c": 4.269, "beta": 93.48}, "sites": [["Zn", "4i", 0.3813, 0, 0.7248], ["Zr", "2a", 0, 0, 0], ["F", "4i", 0.1735, 0, 0.7431], ["F", "4i", 0.4041, 0, 0.2419], ["F", "8j", 0.1009, 0.2109, 0.2482]], "relaxed_in": "r²SCAN", "starting_structure": "a calculated one from the Alexandria database"}, "values": {"has_imaginary_modes": false, "highest_frequency_cm-1": 635, "optical_frequencies_at_gamma_cm-1": [79, 86, 111, 118, 120, 135, 140, 167, 182, 188, 210, 220, 224, 224, 241, 242, 257, 273, 287, 300, 307, 351, 360, 374, 473, 477, 480, 494, 534, 626], "highest_longitudinal_frequency_at_gamma_cm-1": 635, "frequencies_at_zone_boundary_cm-1": {"q = (1, 0, 0)": [35, 46, 55, 78, 109, 111, 115, 137, 140, 145, 173, 185, 194, 199, 203, 209, 221, 260, 263, 268, 277, 309, 309, 315, 336, 357, 367, 451, 476, 511, 558, 598, 612], "q = (1/2, 1/2, 0)": [40, 59, 75, 79, 110, 117, 124, 127, 134, 146, 165, 174, 181, 194, 209, 226, 237, 241, 244, 267, 281, 282, 323, 329, 337, 367, 371, 468, 476, 487, 532, 625, 627], "q = (1, 0, 1/2)": [54, 79, 96, 103, 111, 112, 123, 139, 145, 157, 163, 169, 195, 200, 201, 214, 238, 244, 259, 262, 282, 300, 300, 319, 353, 378, 385, 471, 483, 485, 551, 558, 598], "q = (0, 0, 1/2)": [58, 65, 67, 110, 111, 119, 123, 128, 129, 136, 169, 186, 194, 199, 208, 218, 226, 250, 259, 259, 282, 286, 303, 343, 344, 383, 394, 475, 476, 479, 488, 578, 620], "q = (1/2, 1/2, 1/2)": [63, 80, 83, 100, 107, 118, 122, 136, 154, 159, 163, 175, 191, 202, 208, 225, 226, 232, 236, 263, 278, 283, 304, 335, 353, 375, 383, 471, 476, 488, 536, 564, 614]}, "dispersion_cm-1": {"(ζ, 0, 0)": {"ζ = 0": [0, 0, 0, 80, 86, 111, 118, 127, 135, 140, 167, 182, 188, 213, 220, 224, 238, 241, 251, 257, 280, 287, 300, 307, 351, 360, 385, 477, 480, 494, 519, 626, 628], "ζ = 1/2*": [17, 33, 75, 83, 97, 110, 117, 134, 143, 145, 167, 170, 181, 191, 216, 220, 229, 253, 258, 266, 278, 298, 308, 309, 346, 364, 371, 468, 477, 503, 531, 616, 621], "ζ = 1": [35, 46, 55, 78, 109, 111, 115, 137, 140, 145, 173, 185, 194, 199, 203, 209, 221, 260, 263, 268, 277, 309, 309, 315, 336, 357, 367, 451, 476, 511, 558, 598, 612]}, "(0, ζ, 0)": {"ζ = 0": [0, 0, 0, 79, 86, 111, 118, 120, 135, 144, 182, 184, 210, 219, 220, 224, 224, 241, 242, 273, 277, 287, 300, 328, 351, 360, 374, 473, 477, 480, 534, 626, 631], "ζ = 1/2*": [29, 50, 59, 81, 109, 120, 123, 126, 134, 145, 165, 178, 194, 204, 213, 222, 230, 246, 249, 268, 276, 283, 312, 331, 344, 365, 372, 461, 473, 487, 562, 606, 625], "ζ = 1": [35, 46, 55, 78, 109, 111, 115, 137, 140, 145, 173, 185, 194, 199, 203, 209, 221, 260, 263, 268, 277, 309, 309, 315, 336, 357, 367, 451, 476, 511, 558, 598, 612]}, "(0, 0, ζ)": {"ζ = 0": [0, 0, 0, 86, 91, 111, 118, 135, 140, 157, 167, 182, 188, 212, 220, 224, 240, 241, 257, 271, 287, 300, 307, 330, 351, 360, 388, 477, 480, 482, 494, 589, 626], "ζ = 1/4*": [38, 42, 82, 86, 99, 119, 126, 132, 135, 145, 165, 185, 187, 192, 217, 226, 242, 244, 262, 271, 279, 284, 307, 333, 348, 370, 395, 470, 477, 484, 492, 585, 623], "ζ = 1/2": [58, 65, 67, 110, 111, 119, 123, 128, 129, 136, 169, 186, 194, 199, 208, 218, 226, 250, 259, 259, 282, 286, 303, 343, 344, 383, 394, 475, 476, 479, 488, 578, 620]}}, "density_of_states": {"bin_width_cm-1": 40, "percent_of_modes": [1, 6, 12, 12, 11, 11, 11, 7, 5, 6, 0, 5, 4, 3, 2, 4]}, "mean_frequency_cm-1": 263, "mean_frequency_by_element_cm-1": {"Zn": 179, "Zr": 237, "F": 287}, "debye_temperature_of_the_mean_frequency_K": 504, "widest_gap_cm-1": 52, "branch_groups": [{"branches": 27, "range_cm-1": [0, 399], "kinetic_energy_percent": {"F": 69, "Zn": 22}}, {"branches": 6, "range_cm-1": [451, 635], "kinetic_energy_percent": {"F": 88, "Zr": 11}}], "zero_point_energy_meV_per_atom": 48.9, "vibrational_free_energy_meV_per_atom": {"50 K": 49, "100 K": 46, "200 K": 33, "298 K": 11, "600 K": -97, "1000 K": -298}, "vibrational_entropy_J_per_K_mol_atoms": {"50 K": 2.2, "100 K": 7.5, "200 K": 17.8, "298 K": 25.7, "600 K": 41.7, "1000 K": 54.1}, "isochoric_heat_capacity_J_per_K_mol_atoms": {"50 K": 4.6, "100 K": 11.1, "200 K": 18.3, "298 K": 21.3, "600 K": 23.9, "1000 K": 24.6}, "isochoric_specific_heat_at_298_K_J_per_g_K": 0.627, "mean_on_site_force_constant_N_per_m": {"Zn": 164, "Zr": 459, "F": 119}, "rms_displacement_along_one_axis_at_298_K_Å": null, "rms_displacement_along_one_axis_at_0_K_Å": null, "rms_displacement_by_axis_at_298_K_Å": null}, "ground_state": {"method": "r²SCAN", "program": "dft", "energy_above_hull_meV_per_atom": 71, "magnetic_order": "none"}, "notes_on_the_results": {"notes": ["No mode is imaginary at the wavevectors that were calculated. Between them the interpolation dips to 8i cm⁻¹ in a few modes, which is probably its own error.", "The zone's boundary is listed only where a wave doubles the cell. The softest mode there has 41% of its kinetic energy on Zr, 33% on Zn and 26% on F. Zr moves furthest.", "The displacements are unsettled and may be far off, and the sums at 50 to 200 K are less sure than the rest, since they rest on the longest waves, which the interpolation makes too soft.", "The dispersion's lines are in the reciprocal axes of the conventional cell, and run from Γ up to the wave that doubles the primitive cell. A point with * is interpolated, which is least sure for the lowest branches, and can make a real mode imaginary. At ζ = 0 the longitudinal modes have their shift for that direction. Here the interpolation may well make the lowest modes too soft."]}, "run_times": {"this_property": ["r²SCAN single point, 92 runs: from 9 s (11 atoms, 64 k-points) to 27 s (22 atoms, 32 k-points) on 4 vCPUs, summing to 29 min.", "r²SCAN single point, 39 runs (44 atoms, 16 k-points): 8 to 48 s each on 16 vCPUs, summing to 11 min.", "r²SCAN DFPT permittivity and Born charges with their ground state (11 atoms, 72 k-points, further k-points of its own for the field's response): 5 s on 16 vCPUs (Intel Xeon).", "phonopy, phonon spectrum and thermal properties from given force constants (11 atoms): 3 s on 4 vCPUs (AMD EPYC).", "phonopy, phonon density of states from given force constants (11 atoms): 2 s on 4 vCPUs (AMD EPYC).", "phonopy, phonon dispersion from given force constants (11 atoms): 1 s on 4 vCPUs (AMD EPYC).", "Together these used 4.9 vCPU-hours."]}}